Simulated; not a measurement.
{"formula": "Mg3PdIn3", "space_group": "P6_3/mmc", "property": "optical response and colour of a metal", "method": {"name": "r²SCAN", "program": "dft", "known_error": "In our tests on 21 metals, its reflectance near 633 nm missed the measured one by 4 percentage points in the median, but by 19 to 28 in copper, TiN and AuAl₂, and in an earlier test by 38 in VN."}, "notes": ["The spectrum is that of independent particles, without local fields or spin–orbit coupling. The free electrons' damping isn't calculated, but taken as 0.1 eV. The transitions between bands are smeared by 0.1 eV, and their lifetimes, which would smooth peaks and dips, are left out.", "A reflectance is a flat surface's at normal incidence, and the colour is that of its mirror reflection in daylight. They and ε are means over polarisations. The film is free-standing and has that mean ε, and the sunlight is AM1.5G. The sphere is far smaller than the wavelength, and a value for a range is a mean over photon energy. The dip is the lowest clear local minimum from 390 to 750 nm, and its place is only rough.", "The lowest plasmon is taken as the first energy at which ε₁ rises through zero with an ε₂ under 2, or under 5 if that zero is sharp. The strongest peak of energy loss can lie far higher. Over 8 eV ε₁ often grazes zero, so the plasmon can be many eV wide, and another zero could have counted. Its energy hasn't been tested against measurement."], "values": {"unscreened_plasma_energy_of_free_electrons_eV": 5.83, "least_unscreened_plasma_energy_over_polarisations_eV": 5.38, "polarisation_of_plasmon_and_onset": "along c", "lowest_plasmon_eV": 11.71, "interband_onset_eV": null, "reflectance_percent": {"450 nm": 79, "550 nm": 76, "633 nm": 74, "650 nm": 75}, "permittivity_at_633_nm": {"ε1": -20, "ε2": 25}, "dip_in_reflectance": {"wavelength_nm": 630, "reflectance_percent": 74}, "interband_ε2": {"0.5 eV": 119, "0.75 eV": 83, "1 eV": 59, "1.25 eV": 49, "1.5 eV": 32, "2 eV": 24, "3 eV": 7.8, "5 eV": 2.7}, "plasmonic_quality_−ε1/ε2_at_633_nm": 0.81, "colour_CIELAB": {"L*": 90, "a*": 0, "b*": -2, "C*": 2}, "sunlight_absorbed_by_an_opaque_piece_percent": 22, "daylight_through_a_10_nm_film_percent": 15, "width_of_hyperbolic_range_eV": 0.0, "absorption_of_a_small_sphere_in_water_um2_per_um3": {"400 to 700 nm": 9.0, "700 to 1350 nm": 2.5}, "mean_interband_ε2_from_800_to_2500_nm": 65}, "structure": {"cell": {"a": 8.75, "c": 4.488}, "sites": [["Mg", "6h", 0.556, 0.112, 0.25], ["Pd", "2c", "1/3", "2/3", 0.25], ["In", "6h", 0.1466, 0.2932, 0.25]], "relaxed_in": "r²SCAN", "starting_structure": "a calculated one from the Alexandria database"}, "ground_state": {"method": "r²SCAN", "program": "dft", "energy_above_hull_meV_per_atom": 64, "magnetic_order": "none"}, "notes_on_the_results": {"notes": ["The free electrons' plasma energy is 5.83 eV (5.4 across c and 6.7 along c). The plasmon is given for light polarised along c, where the crystal conducts best. With the transitions between bands, the lowest plasmon lies at 11.71 eV, where that polarisation's ε₁ rises through zero and ε₂, with the free electrons' part, is 0.42.", "For light polarised along c, the ε₂ of the transitions between bands is already over 1 at 0.3 eV, the lowest energy that is looked at, so no onset is given. A clear window, in which it stays under 1 just above the plasmon, is looked for only where the plasmon lies under 5 eV.", "The absorption of a small sphere of it in water has no strong, clear peak between 0.5 and 5 eV, but rises to 178 μm² per μm³ by 5 eV. The sphere's plasmon needs ε₁ near −3.5 and a small ε₂."]}, "run_times": {"this_property": ["r²SCAN single point with independent-particle optics (14 atoms, 250 k-points, 185 bands, k·p interpolation between the k-points): 3.3 min on 4 vCPUs (Intel Xeon)."]}}